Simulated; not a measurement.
{"formula": "Ba4La2Cu2O9", "space_group": "P-4n2", "property": "orbital make-up of the electronic states", "method": {"name": "r²SCAN+U (U = 3 eV on Cu), with Löwdin's projections of the states", "program": "our DFT code", "known_error": "In our tests on eleven compounds of Cr to Ni, VASP's U, which acts on other orbitals than our DFT code's, gave the d states 1 to 9 points more of the valence edge, in one made the lowest empty state another band's, and moved the d states' centre up by up to 0.4 eV and the anion's p down by up to 0.6 in the five where those were compared, while another choice of orbitals often changes a share by 10 to 60% of itself."}, "notes": ["Our DFT code projects the states on free atoms' orbitals, made orthogonal by Löwdin's method, and our own script averages over energy, so counts and shares are approximate.", "A shell's centre is the mean energy of the middle 80% of its filled states, over all its element's atoms, and its marks are the means around their 10% and 90% points. Its count includes its share of the bonds, so a formally empty shell has one too.", "What a shell has below the lowest energy that is counted, as in the 2s bands of N, O and F, is left out, so its count can be short.", "Energies are from the valence-band top, and states are counted down to −12 eV, or −17 for Ba 5p. A shell may have gaps between its marks, so its centre is a mean and needn't be a level. Weight in a distant band can pull a mark far out, and the centre too.", "The U lowers the filled states of the shell that it acts on and raises the empty ones, so these figures depend on its size.", "The shares of the highest filled and the lowest empty state are means over any states that are degenerate with them. Those within 0.3 eV can differ, since a flatter band nearby can outweigh that state.", "The rest of the states lies in shells that aren't named, such as most elements' outer s, or in no orbital, as between the atoms. Most metals' empty p shells aren't projected on, so their neighbours' counts and shares take in part of that weight.", "The empty d shell of Ba is projected on for the shares, and not for the counts.", "The d shells of Ba and La are wide enough to take in part of the neighbours' states, so their weight in the filled states can be too high.", "The f shell of La is empty in the free atom, so its count is mixed in from other states, and its weight in the filled states depends much on the projection.", "These states are calculated without spin–orbit coupling, which would split Ba 5p.", "The remaining notes are on the crystal's structure and ground state.", "In our tests on ten oxides and oxychlorides of divalent Cu, the gap in r²SCAN with a U missed measured ones by 0.4 eV on average, and was from 1.0 too narrow to 0.4 too wide.", "r²SCAN+U can choose the wrong magnetic order, or give one to a crystal that really has none."], "caution": "The crystal's structure or ground state is in some doubt; see the notes after the results.", "values": {"filled_shells": {"Ba 5p": {"electrons_per_atom": 5.9, "centre_eV": -11.08, "lower_mark_eV": -11.5, "upper_mark_eV": -10.2}, "La 5d": {"electrons_per_atom": 1.3, "centre_eV": -2.34, "lower_mark_eV": -5.1, "upper_mark_eV": -1.1}, "La 4f": {"electrons_per_atom": 0.2, "centre_eV": -1.4, "lower_mark_eV": -3.5, "upper_mark_eV": -0.5}, "Cu 3d": {"electrons_per_atom": 9.3, "centre_eV": -3.54, "lower_mark_eV": -4.9, "upper_mark_eV": -1.3}, "O 2p": {"electrons_per_atom": 5.1, "centre_eV": -1.64, "lower_mark_eV": -4.0, "upper_mark_eV": -0.5}}, "shares_within_0.3_eV_of_the_valence_band_top_percent": {"O 2p": 73, "Cu 3d": 17, "Ba 5d": 3, "La 5d": 1, "the rest": 6}, "shares_within_0.3_eV_of_the_conduction_band_bottom_percent": {"Cu 3d": 54, "O 2p": 36, "Ba 5d": 3, "La 5d": 1, "La 4f": 1, "the rest": 6}, "shares_of_the_highest_filled_state_percent": {"O 2p": 72, "Cu 3d": 20, "Ba 5d": 2, "La 5d": 1, "the rest": 4}, "shares_of_the_lowest_empty_state_percent": {"Cu 3d": 58, "O 2p": 33, "Ba 5d": 3, "La 5d": 1, "the rest": 5}}, "structure": {"cell": {"a": 12.037, "c": 3.909}, "sites": [["Ba", "8i", 0.1108, 0.1703, 0.7576], ["La", "4f", 0.3877, 0.1123, 0.25], ["Cu", "4f", 0.1061, 0.3939, 0.25], ["O", "2a", 0, 0, 0], ["O", "4f", 0.2515, 0.2485, 0.25], ["O", "4g", 0.405, 0.905, 0.25], ["O", "8i", 0.022, 0.7138, 0.2508]], "relaxed_in": "r²SCAN+U (U = 3 eV on Cu)", "starting_structure": "a guess, made by putting other elements into another crystal's structure, and relaxing or resizing it with learned potentials"}, "ground_state": {"method": "r²SCAN+U", "program": "our DFT code", "energy_above_hull_meV_per_atom": 0, "magnetic_order": "antiferromagnetic"}, "notes_on_the_results": {"notes": ["The highest energy at which Ba 5p holds most of the states is −10.35 eV, and the next band begins 4.30 eV above that.", "The remaining notes are on the crystal's structure and ground state.", "The electrons with a U may settle in several states, and this is the lowest that a search found in this cell."]}, "run_times": {"this_property": ["Our DFT code, r²SCAN+U single point with density of states, 2 runs (68 atoms, 36 k-points, 175-point k-mesh for the density of states, spin-polarised): 17 to 18 min each on 32 vCPUs (AMD EPYC).", "Of these, the runs added for the analysis of the shells (methods run: r²SCAN+U) used 9.6 vCPU-hours.", "Of these, the runs added for the analysis of the band edges (methods run: r²SCAN+U) used 9.3 vCPU-hours.", "A calculation may also rest on runs that weren't added for it."]}}